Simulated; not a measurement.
{"formula": "Ba6Y2Co4O15", "space_group": "P2/c", "property": "relaxed structure and formation energy", "method": {"name": "r²SCAN+U (U = 2.3 eV on Co)", "program": "dft", "known_error": "On oxides and halides with a U in our tests, it missed measured formation enthalpies by 0.03 eV per atom and volumes by 1% on average. Its competing phases and elements may have used one too. Put on one zero, their energies agreed within 0.13 meV per atom in nine of ten, but about one magnetic run in fifty ended in another state."}, "notes": ["A learned potential took the relaxation's first steps, and DFT finished it. No distortion of lower symmetry was looked for, except any that an order of spins or orbitals brings, so the crystal may be unstable against one.", "The hull is built from a list of measured and predicted phases of these elements, in the same method. Most of those were relaxed by a learned potential and then loosely by DFT, which in a few left the potential's cell as it was.", "The energies of the metals with a U, and of O₂, F₂ and Cl₂, each have a shift that is fitted to measured formation enthalpies.", "A label such as Ba1 counts that element's sites, in the structure's order.", "The formation energy is relative to bcc Ba, hcp Y (ferromagnetic in r²SCAN, unlike the real metal; the moments lower that metal by about 40 meV per Y atom), Co's fitted energy and O₂'s fitted energy.", "Our list of phases has no other structure of this formula, so none was compared.", "Its gap is called direct or indirect in the zone of the magnetic cell, which is twice as large as the crystal's primitive cell and folds its bands.", "In our tests on oxides, the gap in r²SCAN with a U missed measured ones by 0.5 eV on average, and was about as often too wide as too narrow.", "r²SCAN+U can choose the wrong magnetic order, or give one to a crystal that really has none."], "caution": "Some of these results are doubtful; see the notes after them.", "structure": {"cell": {"a": 7.982, "b": 5.981, "c": 18.304, "beta": 90.97}, "sites": [["Ba", "2e", 0, 0.2089, 0.25], ["Ba", "2f", 0.5, 0.1707, 0.25], ["Ba", "4g", 0.0199, 0.2506, 0.5888], ["Ba", "4g", 0.4975, 0.2529, 0.9224], ["Y", "4g", 0.2456, 0.2469, 0.411], ["Co", "4g", 0.2338, 0.2789, 0.763], ["Co", "4g", 0.2464, 0.2467, 0.0637], ["O", "2e", 0, 0.6934, 0.25], ["O", "4g", 0.0422, 0.269, 0.1074], ["O", "4g", 0.2351, 0.0111, 0.5029], ["O", "4g", 0.2345, 0.484, 0.993], ["O", "4g", 0.2494, 0.0472, 0.8359], ["O", "4g", 0.2796, 0.4589, 0.3095], ["O", "4g", 0.3005, 0.1467, 0.6808], ["O", "4g", 0.4685, 0.2575, 0.0892]], "relaxed_in": "r²SCAN+U (U = 2.3 eV on Co)", "before_relaxation": {"source": "a calculated one from the Materials Project", "space_group": "P2/c", "cell": {"a": 7.989, "b": 5.992, "c": 18.37, "beta": 91.11}, "sites": [["Ba", "2e", 0, 0.2126, 0.25], ["Ba", "2f", 0.5, 0.1728, 0.25], ["Ba", "4g", 0.0205, 0.2497, 0.5883], ["Ba", "4g", 0.4959, 0.2531, 0.9222], ["Y", "4g", 0.2456, 0.2475, 0.4111], ["Co", "4g", 0.2313, 0.276, 0.7637], ["Co", "4g", 0.2465, 0.2475, 0.0632], ["O", "2e", 0, 0.68, 0.25], ["O", "4g", 0.0428, 0.2684, 0.1061], ["O", "4g", 0.2348, 0.0074, 0.5015], ["O", "4g", 0.236, 0.4871, 0.9939], ["O", "4g", 0.2452, 0.0417, 0.8349], ["O", "4g", 0.2841, 0.4666, 0.3121], ["O", "4g", 0.2996, 0.1482, 0.6818], ["O", "4g", 0.4678, 0.2525, 0.0888]]}}, "values": {"formation_energy_eV_per_atom": -2.565, "energy_above_hull_meV_per_atom": 0, "band_gap_eV": 1.86, "gap_is_direct": true, "least_direct_gap_eV": 1.86, "density_g_per_cm3": 5.62, "volume_Å3_per_atom": 16.18, "magnetic_order": "antiferromagnetic", "kind_of_order_is_decided_in_this_method": true, "net_moment_μB_per_formula_unit": 0.0, "dimensions_of_bonding": 3, "is_polar": false, "nearest_neighbours_Å": {"Co–O": 1.79, "Y–O": 2.2, "Ba–O": 2.58}, "neighbours": {"Ba1": "10 O (8 at 2.66 to 3.08 and 2 at 3.46 Å) and 2 Co at 3.47 Å", "Ba2": "8 O at 2.70 to 3.00 Å", "Ba3": "9 O at 2.75 to 3.13 Å [2 more O at 3.51 to 3.62 Å]", "Ba4": "10 O at 2.58 to 3.19 Å", "Y": "6 O at 2.20 to 2.32 Å [YO₆ octahedron, angles 81 to 99°]", "Co1 and Co2": "4 O at 1.79 to 1.93 Å [CoO₄, with angles of 100 to 139°]", "O1": "2 Co at 1.88 Å (170° apart) and 4 Ba (1 at 2.90, 2 at 2.98 and 1 at 3.08 Å)", "O2 and O6": "1 Co at 1.82 to 1.83 Å, 1 Y at 2.27 to 2.32 Å and 3 Ba at 2.66 to 3.19 Å", "O3, O4, O5 and O8": "1 Co at 1.83 to 1.93 Å, 1 Y at 2.20 to 2.28 Å and 4 Ba at 2.75 to 3.07 Å", "O7": "1 Co at 1.79 Å and 4 Ba (3 at 2.58 to 2.85 and 1 at 3.46 Å)"}, "shortest_distances_of_other_pairs_Å": {"Ba–Co": 3.3, "Ba–Y": 3.52, "Co–Co": 3.75, "Ba–Ba": 3.86, "Y–Co": 3.92}, "lowest_mixture_of_other_formulas": [{"formula": "Ba2YCoO5", "space_group": "P2_1/c", "share_of_atoms": 0.667, "formation_energy_eV_per_atom": -2.793, "structure_is_from": "the Materials Project"}, {"formula": "Ba2Co2O5", "space_group": "P2_1", "share_of_atoms": 0.333, "formation_energy_eV_per_atom": -2.057, "structure_is_from": "our own calculations"}], "energy_above_that_mixture_meV_per_atom": -18}, "notes_on_the_results": {"notes": ["Through its 8 to 10 O, each Ba shares faces with 3 to 5 Ba, 1 to 3 Y and 0 to 2 Co, edges with 1 to 3 Ba, 0 to 2 Y and 2 to 5 Co, and corners with 6 to 10 Ba and 0 to 4 Co. Through its 6 O, Y shares faces with 6 Ba, edges with 2 Ba, and corners with 6 Co. Through its 4 O, Co1 shares a face with 1 Ba, edges with 5 Ba, and corners with 2 Ba, 2 Y and 1 Co (Co–O–Co 170°). Through its 4 O, Co2 shares a face with 1 Ba, edges with 5 Ba, and corners with 2 Ba and 4 Y.", "The relaxed crystal is itself among the listed phases, one from the Materials Project, and the Materials Project or the COD lists a sample in its space group.", "Occupations of the d shells' natural orbitals, out of 1 for each spin, with U = 2.3 eV on Co: Co1, majority 1.00 × 2, 0.99 × 2, 0.98 and minority 0.99, 0.38, 0.26, 0.23, 0.20; Co2, majority 1.00 × 2, 0.99 × 2, 0.98 and minority 0.99, 0.37, 0.23, 0.21 × 2.", "The electrons with a U may settle in several states, and this is the lowest that a search found in this cell."]}, "run_times": {"relaxation_and_ground_state": ["The learned potential PET-OMat, first guess at the structure, which DFT may not use (54 atoms): 13 s on 4 vCPUs (AMD EPYC).", "r²SCAN+U single point, 63 runs: from 14 s (54 atoms, 12 k-points, light settings) to 3.0 min (108 atoms, 24 k-points, spin-polarised) on 16 vCPUs (AMD EPYC), summing to 53 min.", "r²SCAN+U search for the lowest filling of the orbitals, 2 runs (spin-polarised, light settings): 63 s (108 atoms, 2 k-points) and 4.6 min (54 atoms, 4 k-points) on 16 vCPUs (AMD EPYC).", "r²SCAN+U relaxation, 4 runs (spin-polarised, 6 steps): from 58 s to 4.9 min (both of those: 54 atoms, 12 k-points) on 16 vCPUs, summing to 9.1 min.", "r²SCAN+U single point with band energies, 2 runs (108 atoms, 24 k-points, spin-polarised): 5.5 min (bands at 31 k-points) and 6.2 min (bands at 34 k-points) on 16 vCPUs (AMD EPYC).", "Together these used 21 vCPU-hours."]}}